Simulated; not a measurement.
{"formula": "K6Si2OS6", "space_group": "P2_1/c", "property": "lattice thermal conductivity", "of": {"temperature_K": 300}, "method": {"name": "harmonic phonons by finite displacements in r²SCAN+rVV10", "program": "Our DFT code for the forces and phonopy 4.13 for the interpolation, with our own scripts for the force constants and sums", "known_error": "In our tests of r²SCAN, 11 of 136 crystals with a measured structure had an imaginary mode, and in 7 crystals whose lowest mode was at 20i to 73i cm⁻¹, VASP's lay within 9 cm⁻¹ of it."}, "notes": ["Wavevectors q are in the reciprocal axes of the conventional cell.", "The remaining notes are on the crystal's structure and ground state.", "The gap in r²SCAN+rVV10 is typically 20 to 30% too narrow, by our tests."], "structure": {"cell": {"a": 8.623, "b": 11.625, "c": 8.285, "beta": 111.44}, "sites": [["K", "4e", 0.0494, 0.2195, 0.6916], ["K", "4e", 0.2692, 0.5629, 0.2821], ["K", "4e", 0.4954, 0.1707, 0.4892], ["Si", "4e", 0.1851, 0.5106, 0.6508], ["O", "2a", 0, 0, 0], ["S", "4e", 0.1623, 0.0237, 0.3925], ["S", "4e", 0.259, 0.682, 0.6312], ["S", "4e", 0.3313, 0.1161, 0.0885]], "relaxed_in": "r²SCAN+rVV10", "starting_structure": "a calculated one from the Materials Project"}, "values": {"conductivity_W_per_m_K": null}, "ground_state": {"method": "r²SCAN+rVV10", "program": "our DFT code", "energy_above_hull_meV_per_atom": 0, "magnetic_order": "none"}, "notes_on_the_results": {"notes": ["No conductivity was calculated, since the Boltzmann equation needs every phonon to be real.", "There are imaginary modes at 8 of the 8 wavevectors that were calculated. The lowest calculated mode is 36i cm⁻¹ at q = (0, 1/2, 1/2). It has 48% of its kinetic energy on S, 29% on O and 18% on K. O moves furthest. So the crystal would distort at 0 K, unless zero-point motion prevents it. Heat can make such a structure stable, which harmonic phonons can't show."]}, "run_times": {"this_property": ["Our DFT code, r²SCAN+rVV10 single point, 213 runs: from 12 s (30 atoms, 24 k-points) to 63 s (60 atoms, 12 k-points) on 16 vCPUs, summing to 1.8 h.", "Our DFT code, r²SCAN DFPT permittivity and Born charges with their ground state (30 atoms, 12 k-points, further k-points of its own for the field's response): 38 s on 16 vCPUs (Intel Xeon).", "phonopy, phonon spectrum and thermal properties from given force constants (30 atoms): 9 s on 4 vCPUs (AMD EPYC).", "phonopy, phonon density of states from given force constants (30 atoms): 3 s on 4 vCPUs (AMD EPYC).", "Together these used 28 vCPU-hours."]}}